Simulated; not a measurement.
{"formula": "Cs2KCl3", "space_group": "P-3m1", "property": "Bader charges", "method": {"name": "r²SCAN+rVV10, with Bader's analysis of the density", "program": "our DFT code", "known_error": "In our tests on over 100 crystals, our DFT code's and VASP's mean charges of an element differed by 0.01 e in the median, and by about 0.3 e at most, in perchlorates, where our DFT code's match a calculation with all the electrons."}, "notes": ["A Bader charge is not an oxidation state: in a salt it's usually smaller, and in an alloy it also counts how the atoms share the space.", "Our own script averages the atoms' charges, and gives any maximum of the density on a bond between two like atoms of a non-metal or metalloid to those atoms.", "The remaining notes are on the crystal's structure and ground state.", "The gap of a halide in r²SCAN+rVV10 is typically 25 to 35% too narrow, by our tests."], "caution": "The crystal's structure or ground state is in some doubt; see the notes after the results.", "structure": {"cell": {"a": 4.689, "c": 11.783}, "sites": [["Cs", "2d", "1/3", "2/3", 0.3207], ["K", "1a", 0, 0, 0], ["Cl", "1b", 0, 0, 0.5], ["Cl", "2d", "1/3", "2/3", 0.8589]], "relaxed_in": "r²SCAN+rVV10", "starting_structure": "a calculated one from the Open Quantum Materials Database"}, "values": {"mean_charges_e": {"Cs": 0.85, "K": 0.86, "Cl": -0.85}, "mean_basin_volumes_Å3": {"Cs": 39.3, "K": 22.3, "Cl": 39.5}}, "ground_state": {"method": "r²SCAN+rVV10", "program": "our DFT code", "energy_above_hull_meV_per_atom": 37, "magnetic_order": "none"}, "notes_on_the_results": {"notes": ["The basins leave out 2% of the cell, where the density is under 0.001 electrons per bohr³.", "The remaining notes are on the crystal's structure and ground state.", "Learned potentials relaxed some other structures of this formula and put them higher, and DFT didn't calculate them, so one may still be lower."]}, "run_times": {"this_property": ["Our DFT code, r²SCAN+rVV10 single point with Bader charges (6 atoms, 243 k-points): 18 s on 4 vCPUs (Intel Xeon)."]}}